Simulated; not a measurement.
{"material": "amorphous SiO₂/largely crystalline HfO₂ with an oxide layer of 75% Ge and 25% Ce", "family": "dipole layers between amorphous silica and largely crystalline hafnia", "design": {"dopant": "Ge", "codopant": "Ce", "share": 25}, "added_cations_1e14_per_cm2": {"Ce": 1.81, "Ge": 5.44}, "method": "Learned potentials made this structure. NEP89 quenched the two films, and PET-MAD relaxed them, and then, with every mass set to 25 u, melted the middle of the stack at 5000 K, held it at 3200 K for 4.5 ps, cooled it to 1400 K in 9 ps and then to 100 K, and relaxed it. r²SCAN at 500 eV (PAW, Γ point, dipole correction) then relaxed it for up to 12 steps, towards 0.12 eV/Å. Atoms tagged 0 stayed where the potentials put them, and those tagged 2 moved as one body. The undoped stacks' and crystalline oxides' values were calculated beforehand in the DFT code, with the same PAW files. A threshold shift is the vacuum step of a blank, which is the same stack with a layer of HfO₂, less this stack's.", "check_against_measurements": "This method missed its check: for six elements, differences between mean shifts were 0.32 V off, where 0.25 was allowed and predicting no change gives 0.44. That supports a large change's direction, and not its size. The other quantities are unchecked. No measured shift was compared for Ce. No measured shift was compared for Ge.", "limits": "There is no silicon channel, gate metal or fixed charge, and the layer was put at the interface by hand. The potentials have no explicit long-range electrostatics. PET-MAD's energies favour large dipoles more than r²SCAN's do, so it probably exaggerates differences between layers. The slab's free faces can set its gap. The melt's height is fixed by an assumed volume for each oxide, which the added thickness mostly repeats.", "note": "This is one small glass. Its step scatters from glass to glass by 0.6 to 1.2 V, depending on the layer, so only the mean of many is a prediction. A state's shares are as the DFT code divides it among the atoms, and another division would give other shares.", "zero_of_the_shifts": "The blank only adds HfO₂ to HfO₂, which should shift nothing, yet its vacuum step lies 0.26 ± 0.05 V from that of the stack with no layer, for an unknown cause. So the zero of these shifts is unsure by about that much, and those from the blank were mostly more negative than the measured ones.", "threshold_shift_of_all_cells_V": {"mean": -0.281, "standard_error": 0.07, "cells": 121, "mean_from_the_stack_with_no_layer": -0.006}, "r2SCAN": {"vacuum_step_hafnia_less_silica_eV": -1.264, "slab_gap_eV": 1.033, "highest_filled_state_shares": {"O": 0.95, "Si": 0.0, "Hf": 0.04, "Ge": 0.0, "Ce": 0.0}, "lowest_empty_state_shares": {"O": 0.03, "Si": 0.0, "Hf": 0.0, "Ge": 0.0, "Ce": 0.97}, "threshold_shift_V": -0.417, "largest_force_left_eV_per_angstrom": 0.114, "dopants": {"Ce": {"effective_coordination_number": 4.2, "oxygen_bond_angstrom": 2.187, "share_of_its_oxygens_on_Si": 0.44, "share_of_its_oxygens_on_Hf": 0.44}, "Ge": {"effective_coordination_number": 4.06, "oxygen_bond_angstrom": 1.765, "share_of_its_oxygens_on_Si": 0.19, "share_of_its_oxygens_on_Hf": 0.67}}, "Si_O_Si_bridges": 43, "oxygens_on_one_Si": 10, "O_O_bonds": 0}, "structure_from_the_learned_potentials": {"cell_angstrom": [10.5, 10.5, 30.0], "elements": "O O Si O O Si O Si Si O O O Si O O O O O O O O O O Si O O O O O Si Si O Si Si O O O O Si O O O O Si Si O Si Si Si O O Si Si O Si O O O Si O O O Si O Si O O Si O O O Si O O Hf O O O Hf O Hf O O O O O O Hf O O Hf O O O O O Hf O Hf O Hf O Hf O Hf Hf O Hf Hf Hf O Hf O O Hf O O Hf O Hf O Hf O O O O O O O O Hf Hf O Hf O O O O Hf O Hf O O O O Ge O O O O O O O Ge O O Ce O O O Ge Ce O O Ge O Ge Ge", "tags": "101110010000011110111100011001100101111000100010100000101101001000011010121221211211122112111121122211222212222121212122112212211112111222211212111111111111111111111111", "positions_angstrom": [[6.583, 7.071, 11.414], [4.267, 9.809, 9.091], [2.798, 1.167, 12.076], [0.52, 4.6, 11.889], [7.168, 5.302, 15.883], [1.011, 0.326, 7.044], [6.202, 9.382, 7.171], [5.816, 1.83, 12.735], [4.406, 6.244, 7.512], [1.91, 1.123, 5.942], [3.037, 5.492, 7.903], [6.726, 3.792, 5.483], [10.164, 8.204, 6.931], [1.164, 6.468, 10.202], [8.855, 3.098, 11.816], [2.534, 10.168, 12.81], [9.686, 10.489, 16.437], [7.624, 4.59, 7.901], [2.276, 8.916, 10.584], [6.453, 8.419, 13.681], [10.373, 3.156, 14.103], [2.775, 0.966, 10.477], [8.337, 10.475, 8.161], [10.288, 6.881, 9.472], [7.386, 8.302, 9.21], [1.86, 3.971, 9.647], [6.713, 1.616, 11.39], [5.408, 3.419, 7.765], [9.9, 5.67, 8.466], [2.901, 8.736, 12.076], [5.598, 7.6, 12.592], [10.489, 1.35, 7.749], [3.357, 1.663, 6.469], [1.641, 5.052, 10.823], [8.288, 2.269, 6.829], [6.543, 10.212, 16.088], [3.015, 5.263, 11.651], [4.916, 5.788, 17.988], [7.803, 7.883, 10.721], [9.252, 4.658, 5.979], [2.946, 2.609, 7.75], [0.332, 9.541, 6.318], [6.07, 0.495, 13.668], [2.288, 4.052, 8.078], [7.985, 3.82, 6.511], [8.599, 2.178, 9.465], [7.733, 2.697, 10.724], [4.647, 9.438, 7.55], [2.769, 10.115, 9.6], [0.233, 6.815, 6.296], [1.908, 10.267, 8.268], [6.268, 4.406, 8.754], [8.918, 1.454, 8.067], [4.84, 5.424, 6.147], [9.81, 4.027, 12.747], [10.433, 8.205, 8.545], [2.366, 7.47, 12.928], [6.697, 3.871, 10.208], [7.622, 9.087, 7.824], [9.134, 6.973, 10.59], [4.16, 0.255, 6.697], [5.475, 5.844, 8.721], [5.39, 0.257, 15.135], [4.175, 7.852, 7.303], [10.364, 5.351, 6.934], [8.543, 8.26, 6.771], [1.026, 4.237, 7.077], [3.177, 6.029, 13.077], [4.75, 6.386, 13.276], [4.233, 2.712, 5.553], [4.212, 1.838, 12.461], [5.255, 3.833, 6.168], [8.073, 4.461, 20.752], [6.692, 0.805, 24.457], [6.883, 9.482, 20.211], [6.695, 4.304, 24.467], [1.441, 0.803, 24.458], [4.306, 2.087, 18.466], [2.736, 9.545, 24.088], [3.738, 5.935, 20.047], [8.959, 6.199, 20.593], [9.462, 2.553, 22.698], [5.512, 0.86, 20.786], [4.767, 1.67, 15.667], [5.206, 3.931, 20.853], [9.133, 7.805, 24.509], [6.74, 6.051, 22.505], [4.311, 4.183, 19.084], [6.413, 3.774, 18.601], [6.737, 9.555, 22.5], [1.811, 6.004, 20.377], [0.234, 0.747, 20.921], [6.667, 7.582, 17.734], [8.062, 7.889, 20.48], [6.741, 2.561, 22.503], [7.926, 1.334, 19.783], [6.946, 2.944, 20.42], [1.489, 6.049, 22.505], [2.739, 2.549, 24.091], [6.693, 7.806, 24.458], [4.428, 7.597, 19.036], [0.223, 4.516, 20.853], [7.988, 9.551, 24.084], [4.209, 9.547, 22.698], [0.075, 0.803, 22.984], [7.989, 2.551, 24.088], [1.879, 1.888, 15.514], [7.989, 6.052, 24.09], [2.737, 6.047, 24.093], [0.074, 7.802, 22.984], [3.882, 7.799, 24.515], [1.533, 3.921, 15.414], [3.887, 4.297, 24.517], [5.51, 8.052, 20.73], [5.323, 7.799, 22.987], [0.233, 7.518, 20.85], [4.211, 6.049, 22.704], [8.976, 1.226, 18.057], [1.44, 7.799, 24.46], [0.078, 4.302, 22.988], [1.477, 9.253, 15.646], [1.345, 9.532, 20.374], [9.133, 0.799, 24.509], [9.46, 9.553, 22.692], [2.446, 3.827, 19.816], [3.881, 0.794, 24.511], [1.491, 2.559, 22.504], [5.141, 9.718, 18.868], [8.875, 5.761, 18.514], [3.423, 7.981, 17.299], [7.778, 8.841, 16.685], [5.328, 4.301, 22.991], [4.184, 9.663, 15.014], [0.993, 2.592, 20.299], [8.098, 9.778, 18.425], [4.213, 2.552, 22.704], [1.487, 9.55, 22.501], [9.136, 4.3, 24.511], [5.322, 0.799, 22.985], [2.665, 0.632, 20.163], [6.885, 5.555, 17.735], [1.444, 4.302, 24.466], [0.055, 2.272, 18.617], [9.461, 6.052, 22.701], [3.005, 0.283, 17.37], [3.393, 1.92, 16.755], [1.17, 6.152, 18.51], [8.692, 8.58, 14.845], [6.329, 3.099, 13.558], [9.823, 7.704, 16.941], [0.03, 4.917, 16.258], [2.973, 3.647, 16.906], [2.531, 5.14, 14.26], [0.272, 9.208, 16.93], [2.694, 8.118, 20.05], [8.253, 2.404, 16.663], [0.421, 0.772, 14.154], [8.208, 9.121, 11.7], [1.502, 1.906, 12.629], [8.99, 0.364, 13.522], [4.28, 0.63, 19.491], [7.911, 3.619, 14.93], [4.5, 8.605, 11.917], [0.627, 9.577, 18.551], [7.999, 9.335, 13.444], [8.832, 5.02, 13.526], [10.299, 6.074, 17.511], [3.133, 9.342, 16.353]]}, "structure_after_r2SCAN": {"cell_angstrom": [10.5, 10.5, 30.0], "elements": "O O Si O O Si O Si Si O O O Si O O O O O O O O O O Si O O O O O Si Si O Si Si O O O O Si O O O O Si Si O Si Si Si O O Si Si O Si O O O Si O O O Si O Si O O Si O O O Si O O Hf O O O Hf O Hf O O O O O O Hf O O Hf O O O O O Hf O Hf O Hf O Hf O Hf Hf O Hf Hf Hf O Hf O O Hf O O Hf O Hf O Hf O O O O O O O O Hf Hf O Hf O O O O Hf O Hf O O O O Ge O O O O O O O Ge O O Ce O O O Ge Ce O O Ge O Ge Ge", "tags": "101110010000011110111100011001100101111000100010100000101101001000011010121221211211122112111121122211222212222121212122112212211112111222211212111111111111111111111111", "positions_angstrom": [[6.55, 7.171, 11.43], [4.267, 9.809, 9.091], [2.779, 1.281, 12.034], [0.511, 4.68, 11.853], [7.088, 5.726, 15.88], [1.011, 0.326, 7.044], [6.202, 9.382, 7.171], [5.785, 2.053, 12.709], [4.406, 6.244, 7.512], [1.91, 1.123, 5.942], [3.037, 5.492, 7.903], [6.726, 3.792, 5.483], [10.164, 8.204, 6.931], [1.188, 6.51, 10.17], [8.858, 3.174, 11.818], [2.491, 10.304, 12.78], [9.562, 10.875, 16.395], [7.624, 4.59, 7.901], [2.194, 9.01, 10.576], [6.352, 8.717, 13.566], [10.302, 3.391, 14.114], [2.791, 1.036, 10.44], [8.337, 10.475, 8.161], [10.288, 6.881, 9.472], [7.386, 8.302, 9.21], [1.898, 4.0, 9.664], [6.725, 1.675, 11.422], [5.408, 3.419, 7.765], [9.9, 5.67, 8.466], [2.832, 8.865, 12.06], [5.543, 7.774, 12.551], [10.489, 1.35, 7.749], [3.357, 1.663, 6.469], [1.666, 5.107, 10.817], [8.288, 2.269, 6.829], [6.362, 10.584, 16.24], [3.013, 5.369, 11.676], [4.82, 6.222, 17.945], [7.818, 7.902, 10.729], [9.252, 4.658, 5.979], [2.946, 2.609, 7.75], [0.332, 9.541, 6.318], [6.1, 0.88, 13.809], [2.288, 4.052, 8.078], [7.985, 3.82, 6.511], [8.599, 2.178, 9.465], [7.749, 2.732, 10.724], [4.647, 9.438, 7.55], [2.773, 10.163, 9.593], [0.233, 6.815, 6.296], [1.908, 10.267, 8.268], [6.268, 4.406, 8.754], [8.918, 1.454, 8.067], [4.84, 5.424, 6.147], [9.77, 4.182, 12.709], [10.433, 8.205, 8.545], [2.303, 7.606, 12.919], [6.709, 3.897, 10.208], [7.622, 9.087, 7.824], [9.119, 6.95, 10.577], [4.16, 0.255, 6.697], [5.475, 5.844, 8.721], [5.309, 0.685, 15.21], [4.175, 7.852, 7.303], [10.364, 5.351, 6.934], [8.543, 8.26, 6.771], [1.026, 4.237, 7.077], [3.144, 6.189, 13.076], [4.706, 6.584, 13.3], [4.233, 2.712, 5.553], [4.189, 1.956, 12.418], [5.255, 3.833, 6.168], [7.962, 4.994, 20.795], [6.624, 1.322, 24.462], [6.792, 9.876, 20.273], [6.627, 4.821, 24.472], [1.372, 1.32, 24.462], [4.238, 2.533, 18.471], [2.668, 10.062, 24.093], [3.67, 6.42, 20.031], [8.924, 6.668, 20.592], [9.394, 3.07, 22.703], [5.544, 1.368, 20.76], [4.702, 2.123, 15.701], [5.118, 4.434, 20.854], [9.065, 8.322, 24.514], [6.672, 6.568, 22.51], [4.216, 4.652, 19.103], [6.328, 4.239, 18.598], [6.668, 10.071, 22.505], [1.75, 6.56, 20.389], [0.194, 1.278, 20.911], [6.589, 8.037, 17.916], [8.025, 8.362, 20.536], [6.673, 3.078, 22.508], [8.054, 2.056, 19.719], [6.88, 3.453, 20.432], [1.42, 6.566, 22.51], [2.67, 3.065, 24.096], [6.624, 8.323, 24.464], [4.377, 8.043, 19.002], [0.115, 5.059, 20.841], [7.92, 10.068, 24.089], [4.14, 10.064, 22.703], [0.006, 1.319, 22.989], [7.921, 3.068, 24.093], [1.79, 2.225, 15.529], [7.921, 6.568, 24.095], [2.669, 6.563, 24.098], [0.006, 8.318, 22.989], [3.814, 8.316, 24.52], [1.403, 4.255, 15.461], [3.818, 4.814, 24.522], [5.423, 8.491, 20.76], [5.255, 8.316, 22.992], [0.185, 8.045, 20.854], [4.143, 6.566, 22.71], [8.986, 1.733, 18.028], [1.372, 8.315, 24.465], [0.009, 4.819, 22.993], [1.384, 9.665, 15.684], [1.299, 10.05, 20.385], [9.065, 1.316, 24.514], [9.392, 10.07, 22.697], [2.372, 4.29, 19.864], [3.813, 1.31, 24.516], [1.423, 3.075, 22.509], [5.076, 10.148, 18.899], [8.783, 6.18, 18.512], [3.368, 8.395, 17.268], [7.676, 9.297, 16.822], [5.26, 4.818, 22.996], [4.072, 10.138, 15.011], [0.85, 3.148, 20.284], [8.019, 10.328, 18.505], [4.145, 3.068, 22.709], [1.419, 10.066, 22.506], [9.068, 4.817, 24.516], [5.254, 1.316, 22.99], [2.684, 1.04, 20.221], [6.787, 5.99, 17.731], [1.376, 4.818, 24.471], [0.104, 2.785, 18.507], [9.393, 6.568, 22.706], [2.943, 0.695, 17.404], [3.319, 2.332, 16.798], [1.071, 6.588, 18.531], [8.47, 8.822, 14.971], [6.242, 3.434, 13.375], [9.746, 8.17, 17.072], [-0.04, 5.393, 16.228], [2.834, 4.04, 16.924], [2.48, 5.333, 14.268], [0.184, 9.664, 16.981], [2.608, 8.591, 19.988], [8.242, 2.86, 16.584], [0.374, 1.082, 14.158], [8.306, 9.104, 11.724], [1.492, 2.058, 12.579], [9.028, 0.444, 13.455], [4.266, 1.084, 19.512], [7.717, 4.032, 14.859], [4.422, 8.719, 11.842], [0.525, 10.191, 18.563], [7.981, 9.45, 13.436], [8.788, 5.247, 13.39], [10.207, 6.502, 17.52], [3.051, 9.777, 16.364]]}, "run_times": ["melt and quench of 2 cells with the learned potential PET-MAD, 64 runs (168 atoms): 2,099 to 6,248 s each on 4 vCPUs (AMD EPYC, Intel Xeon).", "r²SCAN relaxation, 127 runs (168 atoms): 336 to 10,335 s each on 16 vCPUs (AMD EPYC, Intel Xeon).", "HSE06 single point, 4 runs (168 atoms): 605 to 1,280 s each on 16 vCPUs (AMD EPYC, Intel Xeon)."]}